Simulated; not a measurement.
{"formula": "TiNb4Sn", "space_group": "Cmmm", "property": "magnetic moments under pressure", "method": {"name": "r²SCAN, from cells of slightly less and more volume with the shape and atoms relaxed, at 0 K", "program": "dft", "known_error": "In our tests of r²SCAN on three strongly magnetic metals, the net moment's fall with pressure was within 12% of the measured one in two of them, but three times too small in YFe₂, and in 29 crystals whose d ln m/d ln V was 1 or more, another meta-GGA found no magnetic order in half, and typically differed by a factor of two in the rest."}, "notes": ["The values leave out spin–orbit coupling.", "The remaining notes are on the crystal's structure and ground state.", "r²SCAN can give a metal moments that are too large, or that the real one lacks, and can choose the wrong order."], "caution": "The crystal's structure or ground state is in some doubt; see the notes after the results.", "values": {"log_moment_slope_with_log_volume": 4.02, "hydrostatic_bulk_modulus_GPa": 156}, "structure": {"cell": {"a": 3.492, "b": 13.785, "c": 4.579}, "sites": [["Ti", "2a", 0, 0, 0], ["Nb", "4i", 0, 0.3347, 0], ["Nb", "4j", 0, 0.1685, 0.5], ["Sn", "2c", 0.5, 0, 0.5]], "relaxed_in": "r²SCAN", "starting_structure": "a calculated one from the Alexandria database"}, "ground_state": {"method": "r²SCAN", "program": "dft", "energy_above_hull_meV_per_atom": 49, "magnetic_order": "antiferromagnetic", "kind_of_order_is_decided_in_this_method": false}, "notes_on_the_results": {"notes": ["With 2% less and more volume (steps of 0.02 in ln V), and the shape and atoms relaxed, in the same magnetic order, the pressure changes by +3.24 and −2.99 GPa, which is a bulk modulus of 156 GPa. Each 1% of volume changes a by 0.32%, b by 0.31% and c by 0.38%.", "The integral of the spin density's size, which is 0.19 μB per atom, changes by −7.96% when squeezed and by +8.13% when stretched, so d ln m/d ln V is 4.02.", "The remaining notes are on the crystal's structure and ground state.", "The magnetic order is undecided, since the lowest states are too close to rank with confidence."]}, "run_times": {"this_property": ["r²SCAN relaxation in a fixed cell, 9 runs (12 atoms, 420 k-points, spin-polarised): from 20 s to 59 s (both of those: 2 steps) on 16 vCPUs, summing to 4.5 min."]}}